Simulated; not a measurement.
{"formula": "ZrPt5Si", "space_group": "P4/mmm", "property": "barrier to an atom's migration", "of": {"atom": "Zr", "mechanism": "vacancy", "path": "the easiest"}, "method": {"name": "a search for hops in the learned potential PET-MAD, which gave no path to be calculated in r²SCAN", "program": "UPET 0.3.1 and ASE 3.30", "known_error": "For vacancies in eight pure metals in our tests, plain r²SCAN missed measured barriers by 0.12 eV on average."}, "notes": ["Every barrier, place, length and energy here, but the perfect crystal's, comes from structures that the learned potential relaxed and DFT didn't.", "Within one search, any second potential only recalculates the energies, with no atom moved, and its figures aren't given here.", "The values leave out spin–orbit coupling."], "values": {"barrier_eV": null}, "structure": {"cell": {"a": 4.004, "c": 6.945}, "sites": [["Zr", "1a", 0, 0, 0], ["Pt", "1c", 0.5, 0.5, 0], ["Pt", "4i", 0, 0.5, 0.2909], ["Si", "1d", 0.5, 0.5, 0.5]], "relaxed_in": "r²SCAN", "starting_structure": "a guess, made by putting other elements into another crystal's structure, and relaxing or resizing it with learned potentials"}, "ground_state": {"method": "r²SCAN", "program": "dft", "energy_above_hull_meV_per_atom": 0, "magnetic_order": "none"}, "notes_on_the_results": {"notes": ["No barrier is given, since the search in the learned potential found no path through the crystal among the hops of up to 6.3 Å that it screened. It dropped 2 of those, for lying over about 5 eV halfway or for sliding to another resting place. Longer hops weren't tried.", "The search ran in the learned potential PET-MAD, in a supercell of 56 atoms that repeats every 10.6 Å, with the crystal's lattice held."]}, "run_times": {"this_property": ["The learned potential PET-MAD, relaxations and nudged elastic bands for a vacancy's hops, then single points of the smaller cell in PET-OMat (55 atoms, minima and saddles relaxed again with 223 atoms): 78 s on 16 vCPUs (AMD EPYC)."]}}